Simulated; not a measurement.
{"formula": "Nb5VSb2", "space_group": "P-4m2", "property": "relaxed structure and formation energy", "method": {"name": "r²SCAN", "program": "dft", "known_error": "On compounds other than oxides and halides in our tests, it missed measured formation enthalpies by 0.06 eV per atom and volumes by 1.6% on average. Its competing phases and elements may have used any of our builds. Put on one zero, their energies agreed within 0.13 meV per atom in nine of ten, but about one magnetic run in fifty ended in another state."}, "notes": ["A learned potential took the relaxation's first steps, and DFT finished it. No distortion of lower symmetry was looked for, except any that an order of spins or orbitals brings, so the crystal may be unstable against one.", "The values with spin–orbit coupling rest on a further run, with no atom moved. All the others leave it out.", "The hull is built from a list of measured and predicted phases of these elements, in the same method. Most of those were relaxed by a learned potential and then loosely by DFT, which in a few left the potential's cell as it was.", "In our tests the cohesive energies of 22 transition metals missed by 0.4 eV per atom on average, and a compound carries its elements' errors in proportion.", "The states at the Fermi level are averaged over about 0.1 eV.", "A label such as Nb1 counts that element's sites, in the structure's order.", "The formation energy is relative to bcc Nb, bcc V and rhombohedral Sb.", "Our list of phases has no other structure of this formula, so none was compared."], "structure": {"cell": {"a": 5.242, "c": 5.204}, "sites": [["Nb", "1a", 0, 0, 0], ["Nb", "4k", 0.2501, 0.5, 0.2475], ["V", "1d", 0, 0, 0.5], ["Sb", "2g", 0, 0.5, 0.7433]], "relaxed_in": "r²SCAN", "before_relaxation": {"source": "a calculated one from the Open Quantum Materials Database", "space_group": "P-4m2", "cell": {"a": 5.273, "c": 5.215}, "sites": [["Nb", "1a", 0, 0, 0], ["Nb", "4k", 0.25, 0.5, 0.2471], ["V", "1d", 0, 0, 0.5], ["Sb", "2g", 0, 0.5, 0.7425]]}}, "values": {"formation_energy_eV_per_atom": -0.319, "energy_above_hull_meV_per_atom": 31, "cohesive_energy_eV_per_atom": 5.56, "band_gap_eV": 0.0, "states_at_fermi_level_per_eV_per_atom": 0.37, "unenhanced_sommerfeld_coefficient_mJ_per_K2_per_mol_of_atoms": 0.87, "density_g_per_cm3": 8.82, "volume_Å3_per_atom": 17.87, "magnetic_order": "none", "formation_energy_with_spin_orbit_eV_per_atom": -0.318, "band_gap_with_spin_orbit_eV": 0.0, "states_at_fermi_level_with_spin_orbit_per_eV_per_atom": 0.37, "dimensions_of_bonding": 3, "is_polar": false, "nearest_neighbours_Å": {"Nb–V": 2.6, "Nb–Nb": 2.62, "Nb–Sb": 2.89}, "neighbours": {"Nb1": "2 V at 2.60 Å (180° apart), 4 Sb at 2.94 Å and 8 Nb at 3.20 Å", "Nb2": "8 Nb (2 at 2.62 and 6 at 3.17 to 3.22 Å), 4 Sb (1 at 2.89 and 3 at 2.93 Å) and 2 V at 3.21 Å", "V": "10 Nb (2 at 2.60 and 8 at 3.21 Å) and 4 Sb at 2.91 Å", "Sb": "10 Nb (2 at 2.89, 6 at 2.93 and 2 at 2.94 Å) and 2 V at 2.91 Å [icosahedron]"}, "lowest_mixture_of_other_formulas": [{"formula": "Nb3Sb", "space_group": "Pm-3n", "share_of_atoms": 0.833, "formation_energy_eV_per_atom": -0.364, "structure_is_from": "the Materials Project"}, {"formula": "V3Sb", "space_group": "Pm-3n", "share_of_atoms": 0.167, "formation_energy_eV_per_atom": -0.278, "structure_is_from": "the Materials Project"}], "energy_above_that_mixture_meV_per_atom": 31}, "notes_on_the_results": {"notes": ["No lower state came from starting with parallel or opposed spins. The first, coarse run had moments, which died in the relaxation."]}, "run_times": {"relaxation_and_ground_state": ["The learned potential PET-OMat, first guess at the structure, which DFT may not use (8 atoms): 8 s on 4 vCPUs (AMD EPYC).", "r²SCAN single point, 9 runs: from 10 s (8 atoms, 392 k-points, light settings) to 71 s (16 atoms, 160 k-points, spin-polarised, light settings) on 4 vCPUs (AMD EPYC), summing to 3.7 min.", "r²SCAN single point, 3 runs (16 atoms, spin-polarised, light settings): from 18 s (192 k-points) to 34 s (160 k-points) on 16 vCPUs (AMD EPYC), summing to 70 s.", "r²SCAN relaxation, 2 runs (8 atoms, 250 k-points, spin-polarised): 16 s (5 steps) and 20 s (4 steps) on 16 vCPUs (AMD EPYC).", "r²SCAN single point with band energies (8 atoms, 320 k-points, bands at 168 k-points): 25 s on 4 vCPUs (AMD EPYC).", "r²SCAN single point with density of states (8 atoms, 128 k-points, 1,024-point k-mesh for the density of states): 18 s on 4 vCPUs (AMD EPYC).", "r²SCAN+SOC single point with density of states (8 atoms, 128 k-points, 1,024-point k-mesh for the density of states): 15 s on 16 vCPUs (AMD EPYC).", "Together these used 50 vCPU-minutes."]}}